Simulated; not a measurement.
{"property": "binding of a point defect to a dislocation", "host": "SiC", "host_structure": "4H", "dislocation": "basal 30° Shockley partial", "burgers_vector": "1/3⟨1-100⟩, 1.78 Å long", "line": "⟨11-20⟩", "glide_plane": "(0001)", "core": "C core", "form": "glide set, with its core atoms paired along the line", "defect": "Sn in place of Si", "series": ["Substitutes for Si, and its vacancy, at the basal 30° Shockley partial (C core) in 4H-SiC, by defect", "Sn in place of Si at the dislocations of 4H-SiC, by dislocation"], "definition": "The defect's energy in the perfect crystal less that at its best place found at the core, each over the same cell without it, so that a positive value means attraction. The defect is defined by the atoms added and removed, and may take any shape. The main value has the Fermi level at the middle of each method's own gap, and on each side the charge that HSE06 makes stable there, among those found. The cores' own bands keep their filling.", "cell": "A periodic cell of 896 atoms, 12.3 Å long along the line, has two straight dislocations of opposite sign, joined by a ribbon of single Shockley stacking fault. Each lies 17 Å from the nearest other, and the cell was strained to cancel its mean stress, except along the line. The two cores are chemically unlike. One dislocation takes the defect.", "method": "Plane-wave PAW DFT in our DFT code, at 0 K, with no vibrations or spin–orbit coupling. Every run has a cutoff of 330 eV (the middle of its fade, and below the program's default for many elements) and Gaussian smearing of 0.01 eV. r²SCAN relaxed the structures, at its own lattice. The values in HSE06 and a dielectric-dependent r²SCAN hybrid (15.1% exact exchange, which is 1/ε∞ in r²SCAN) are single points on those. Each supercell's energy follows our DFT code's search for lower electronic states, magnetic ones included. The reference is a perfect supercell of 896 atoms with the same length along the line. Forces are under 0.02 eV/Å, at the k-point (¼, ¼, ¼). Charged cells have Kumagai and Oba's correction, with r²SCAN's static permittivity (a mean of 10.0), and the two cells are aligned by the potential at the atoms farthest from the cores. A charge counts only where our own test finds its carriers bound to the defect, and not spread through the cell or along a core. A carrier that only a hybrid's own relaxation would trap is missed.", "search": "At the core the learned potential PET-MAD made 68 relaxations, from unlike sites and from random leaps. At each charge of the main search another learned potential relaxed 47 starts. DFT relaxed 24 structures: the lowest of those and some sites picked for their strain or bonding, and at other charges its own lowest and some with a bond opened. The perfect crystal was searched likewise, with 6 in DFT.", "known_errors": "This kind of calculation missed its small check against measurements. In Si, r²SCAN binds neutral O 44% and neutral B 90% more strongly than measured, and neutral Au 53% more weakly, though measurements average over sites. A weaker check of sites, mostly against images of nitride alloys, passed with 9 of 10: in eight cases in GaN, AlN and diamond (four from one experiment) r²SCAN puts the solute on the observed side of the core, as its size alone would, and in GaN it picks the dislocation that gathers more Al, but not the one that gathers more Mg. Binding energies in other hosts, and the charge levels, are unchecked. In 15 repeats, a cell with 1.8 times the atoms changed r²SCAN's binding by 0.025 eV (3%) on average, and by up to 0.08 eV (20%) for a charged dopant in GaAs. In 5, a longer line changed it by 0.016 eV (1%) on average. In 29 random cases, two searches from different seeds, one twice as wide and neither with exchanges of atoms, gave main values within 0.05 eV in 25. For a vacancy and an interstitial in SiC they differed by 0.6 and 0.7 eV (19 and 66%). In 6 cases the energy at some charge differed by over 0.1 eV, so the other charges and the levels are less sure. On 67 bindings in 14 semiconductors, r²SCAN in VASP differed by 0.024 eV (2%) on average, and at most by 0.18 eV (43%), for Cu in InP. That leaves out five in which VASP ended in another spin state, and those in which it gave no value. In 58 tests of r²SCAN, PBEsol and RPBE on small cells, these settings gave forces within 0.5% of those at 600 eV with the default cores.", "charge": {"at_the_core": 0, "in_the_perfect_crystal": 0}, "binding_energy_eV": {"r²SCAN": 0.79, "HSE06": 0.78, "dielectric-dependent r²SCAN hybrid": 0.79}, "agreement": "All find attraction. They span 0.01 eV, or 1% of their mean size.", "by_charge": {"+2": {"r²SCAN at the core": "changes the other dislocation's bonds, probably by passing carriers to it", "r²SCAN in the perfect crystal": "leaves holes in a band"}, "0": {"r²SCAN at the core": "4 C at 2.12–2.15 Å, 0.0 μB", "r²SCAN in the perfect crystal": "4 C at 2.09 Å, 0.0 μB", "binding_eV": {"r²SCAN": 0.79, "HSE06": 0.78}}, "−1": {"r²SCAN at the core": "4 C at 2.12–2.17 Å, 1.0 μB", "r²SCAN in the perfect crystal": "not calculated"}, "−2": {"r²SCAN at the core": "4 C at 2.12–2.23 Å, 0.0 μB", "r²SCAN in the perfect crystal": "leaves electrons in a band"}}, "charge_levels": {"about": "Transitions between the charges that count, in eV above the perfect crystal's valence edge, so with no shallow, hydrogen-like ones. HSE06 has only the charges that r²SCAN makes stable in or near its gap, at the core or in the crystal. The core's are given only within the window in which the clean core stays neutral, as judged by the clean array's bands and by opening a bond to trap two carriers. Here it's narrowed by a deeper trap, which separate runs found by relaxing a guest's charged form without the guest.", "r²SCAN": {"crystal's_gap": 2.61, "in_the_perfect_crystal": "none found", "window": [0.44, 1.7], "at_the_core": {"0/−1": 1.55}, "binding_eV_with_the_Fermi_level_at_the_window's_ends": [0.79, 0.94]}, "HSE06": {"crystal's_gap": 3.14, "in_the_perfect_crystal": "none found", "window": [0.46, 2.39], "at_the_core": {"0/−2": 2.23}, "binding_eV_with_the_Fermi_level_at_the_window's_ends": [0.78, 1.09]}}, "by_place": {"about": "r²SCAN's binding at each unlike place that it relaxed, with the charge 0 there and in the perfect crystal. The crystal has hexagonal and cubic sites, and the reference is the lower, so a place of the other sort includes their difference.", "columns": ["x from the core's middle (Å)", "y", "the clean site's volume (% over the crystal's)", "nearest atoms", "binding (eV)"], "rows": [[1.5, 0.3, 11.6, "4 C at 2.12–2.15 Å", 0.79], [-0.4, 2.7, 6.1, "4 C at 2.08–2.15 Å", 0.71], [-1.5, 0.3, 9.1, "4 C at 2.11–2.14 Å", 0.62], [-8.5, 7.9, -0.7, "4 C at 2.09 Å", 0.04, "between the dislocations"], [1.6, 0.3, 1.2, "4 C at 2.04–2.11 Å", -0.15], [-4.4, 0.4, -3.1, "4 C at 2.03–2.09 Å", -0.47]]}, "structures_in_r²SCAN": {"about": "Of the main states. Atoms are given in Å from the guest, with z along the line, and at the core y normal to (0001). The crystal's nearest neighbours are 1.89 Å apart. A Löwdin charge depends on its basis, and suits only a comparison of the two places.", "clean_core": {"period_ang": 6.16, "in_6.16_ang_of_line": {"rings_of_3_4_5_or_7_atoms": {"5": 3}, "atoms_without_their_four_usual_neighbours": {"C bonded to 1 C and 3 Si": 2}}, "shortest_and_longest_bonds_ang": {"Si–C": [1.81, 1.98], "C–C": [1.74, 1.74]}, "least_and_greatest_bond_angle_deg": [89, 128]}, "at_the_core": {"ang_from_the_core's_middle": 1.5, "side": "level with its middle", "clean_site's_Voronoi_volume_percent_over_the_crystal's": 11.6, "clean_site's_neighbours": {"C": 4}, "electron's_potential_energy_at_the_clean_site_over_the_far_atoms'_eV": -0.25, "nearest_atoms": "4 C at 2.12–2.15 Å", "ang_off_its_site": 0.1, "host_atoms_that_moved_over_0.3_bonds": 0, "Lowdin_charge_e": 1.04, "moment_added_to_the_cell_muB": 0.0, "atoms": ["Sn 0.00 0.00 0.00", "C 1.05 -0.66 -1.72", "C -0.13 2.09 -0.38", "C 1.18 -0.68 1.64", "C -1.65 -0.85 1.08", "Si 0.81 2.59 1.18", "Si 0.15 0.00 3.00", "Si -1.52 -2.61 0.41", "Si 1.13 -2.51 -1.45", "Si 2.82 0.04 1.44", "C -1.50 -0.79 2.72", "Si -3.17 0.01 0.64", "Si 2.77 0.05 -1.67", "Si 0.17 0.01 -3.25", "Si 1.17 -2.55 1.68", "Si -1.96 2.54 -0.62", "C -0.09 1.90 2.70", "Si 0.81 2.59 -1.92", "C -0.65 -3.07 -1.26"]}, "in_the_perfect_crystal": {"nearest_atoms": "4 C at 2.09 Å", "ang_off_its_site": 0.0, "host_atoms_that_moved_over_0.3_bonds": 0, "Lowdin_charge_e": 1.09, "moment_added_to_the_cell_muB": 0.0, "relaxation_volume_from_the_cell's_pressure_ang3": 9.6, "atoms": ["Sn 0.00 0.00 0.00", "C -0.99 -0.70 -1.70", "C -0.99 -0.70 1.70", "C 1.97 -0.70 0.00", "C 0.00 2.09 0.00", "Si -0.02 -0.01 -3.12", "Si -0.02 -0.01 3.12", "Si 2.71 -0.01 -1.55", "Si 2.71 -0.01 1.55", "Si -2.70 -0.01 -1.57", "Si -2.70 -0.01 1.57", "Si 1.80 2.56 0.00", "Si -0.90 2.57 -1.56", "Si -0.90 2.57 1.56", "Si 1.81 -2.56 0.00", "Si -0.91 -2.56 1.57", "Si -0.91 -2.56 -1.57"]}}, "run_times": ["r²SCAN relaxation of the host alone in the dipole's cell, with a search for lower electronic states, in our DFT code (896 atoms): 552 s on 32 vCPUs (AMD EPYC).", "a search of a defect's sites and shapes, with the learned potential PET-MAD, 2 runs (896 atoms): 229 to 244 s each on 16 vCPUs (AMD EPYC).", "r²SCAN relaxation of the defect in the dipole's cell, with a search for lower electronic states, in our DFT code, 24 runs (896 atoms): 32 to 66 s each on one H100.", "relaxations with a learned potential, and not DFT, 7 runs (896 atoms): 6 to 17 s each on one shared H100.", "r²SCAN relaxation of the host after the guest has left, in the dipole's cell, with a search for lower electronic states, in our DFT code, 2 runs (896 atoms): 34 to 43 s each on one H100.", "HSE06 single point of the defect in the dipole's cell, with a search for lower electronic states, in our DFT code, 3 runs (896 atoms): 63 to 70 s each on one H100.", "HSE06 single point of the host alone in the dipole's cell, with a search for lower electronic states, in our DFT code (896 atoms): 57 s on one H200.", "r²SCAN relaxation of carriers that the clean core traps, in the dipole's cell, with a search for lower electronic states, in our DFT code, 2 runs (896 atoms): 652 to 792 s each on 32 vCPUs (AMD EPYC).", "HSE06 single point of carriers that the clean core traps, in the dipole's cell, with a search for lower electronic states, in our DFT code (896 atoms): 57 s on one H200.", "dielectric-dependent r²SCAN hybrid single point of the defect in the dipole's cell, with a search for lower electronic states, in our DFT code (896 atoms): 86 s on one H100.", "dielectric-dependent r²SCAN hybrid single point of the host alone in the dipole's cell, with a search for lower electronic states, in our DFT code (896 atoms): 78 s on one H200.", "r²SCAN relaxation of the host alone in the perfect supercell, with a search for lower electronic states, in our DFT code (896 atoms): 455 s on 32 vCPUs (AMD EPYC).", "r²SCAN relaxation of the defect in the perfect supercell, with a search for lower electronic states, in our DFT code, 6 runs (896 atoms): 32 to 41 s each on one H100.", "HSE06 single point of the defect in the perfect supercell, with a search for lower electronic states, in our DFT code (896 atoms): 72 s on one H100.", "HSE06 single point of the host alone in the perfect supercell, with a search for lower electronic states, in our DFT code (896 atoms): 61 s on one H200.", "dielectric-dependent r²SCAN hybrid single point of the defect in the perfect supercell, with a search for lower electronic states, in our DFT code (896 atoms): 118 s on one H100.", "dielectric-dependent r²SCAN hybrid single point of the host alone in the perfect supercell, with a search for lower electronic states, in our DFT code (896 atoms): 88 s on one H100."]}